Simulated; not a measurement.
{"formula": "C8H6FKO3", "space_group": "P2_1/c", "property": "effective masses", "method": {"name": "r²SCAN+rVV10 without spin–orbit coupling or phonons, as the bare bands' conductivity masses, averaged over each edge's carriers at 300 K", "program": "The DFT code and BoltzTraP2 26.3.1"}, "notes": ["The layers lie in the bc plane.", "A carrier's mass is the harmonic mean over directions.", "The distance to the next band is the least at one k-point, among the states within 0.1 eV of the edge.", "A density-of-states mass gives the effective density of states at 300 K, and can lie under the conductivity mass where a band isn't parabolic.", "Values are capped at 50 mₑ. A heavier mass is only rough, and the interpolation's noise can make it far too light.", "Coordinates of k are in the reciprocal axes of the conventional cell.", "The remaining notes are on the crystal's structure and ground state.", "The gap in r²SCAN+rVV10 is typically 20 to 30% too narrow, by our tests."], "caution": "Some of these results are doubtful; see the notes after them.", "structure": {"cell": {"a": 17.627, "b": 6.784, "c": 6.664, "beta": 92.54}, "sites": [["K", "4e", 0.0643, 0.0147, 0.2422], ["H", "4e", 0.1973, 0.7382, 0.1444], ["H", "4e", 0.2337, 0.5312, 0.2802], ["H", "4e", 0.2491, 0.1839, 0.1575], ["H", "4e", 0.3262, 0.6894, 0.1466], ["H", "4e", 0.3802, 0.1796, 0.0261], ["H", "4e", 0.4544, 0.6957, 0.0107], ["C", "4e", 0.1132, 0.5271, 0.2276], ["C", "4e", 0.1925, 0.5784, 0.1612], ["C", "4e", 0.2796, 0.0008, 0.4114], ["C", "4e", 0.2946, 0.1027, 0.2352], ["C", "4e", 0.3367, 0.6078, 0.0114], ["C", "4e", 0.3672, 0.101, 0.1619], ["C", "4e", 0.4092, 0.6112, 0.937], ["C", "4e", 0.4233, -0.0052, 0.2662], ["O", "4e", 0.0768, 0.1081, 0.6387], ["O", "4e", 0.091, 0.6281, 0.3725], ["O", "4e", 0.2074, 0.0173, 0.4768], ["F", "4e", 0.4943, -0.0086, 0.1972]], "relaxed_in": "r²SCAN+rVV10", "starting_structure": "a measured one from the Crystallography Open Database"}, "values": {"electron_mass_mₑ": 3.3, "electron_masses_by_direction_mₑ": {"along b": 2.2, "along c": 2.3, "normal to the bc plane": "over 50"}, "electron_mass_within_layers_mₑ": 2.2, "electron_density_of_states_mass_mₑ": 2.8, "effective_density_of_conduction_states_at_300_K_per_cm3": 1.2e+20, "conduction_bottom_at": "zone-boundary point k = (0.5, 0, 0)", "distance_to_the_next_conduction_band_eV": 0.13, "hole_mass_mₑ": 14, "hole_masses_by_direction_mₑ": {"along b": 7.4, "along c": 12, "normal to the bc plane": "over 50"}, "hole_mass_within_layers_mₑ": 9.1, "hole_density_of_states_mass_mₑ": 7.1, "effective_density_of_valence_states_at_300_K_per_cm3": 4.8e+20, "valence_top_at": "zone-boundary point k = (0.5, 0, 0)", "distance_to_the_next_valence_band_eV": 0.0}, "ground_state": {"method": "r²SCAN+rVV10", "program": "dft", "energy_above_hull_meV_per_atom": 255, "magnetic_order": "none"}, "notes_on_the_results": {"notes": ["Electrons, whose edge lies at the zone-boundary point k = (0.5, 0, 0): 2.19 mₑ along b, 2.26 along c and 630 normal to the bc plane, with a harmonic mean of 3.33. Within the layers the mass runs from 2.19 mₑ along b to 2.26 along c, with a harmonic mean of 2.22. Their density-of-states mass, with all bands and valleys, is 2.83 mₑ. At the edge's own wavevector, the next band lies 0.15 eV higher. Among the states within 0.1 eV of the edge, that vertical distance falls to about 0.13 eV.", "Holes, whose edge lies at the zone-boundary point k = (0.5, 0, 0): 7.42 mₑ along b, 11.8 along c and 2600 normal to the bc plane, with a harmonic mean of 13.7. Within the layers the mass runs from 7.42 mₑ along b to 11.8 along c, with a harmonic mean of 9.12. Their density-of-states mass, with all bands and valleys, is 7.13 mₑ. At the edge's own wavevector, the next band lies 0.08 eV lower. Among the states within 0.1 eV of the edge, that vertical distance falls to zero.", "The remaining notes are on the crystal's structure and ground state.", "Its volume ends 5% smaller than in the measured structure from which it began. The calculation leaves out thermal and zero-point expansion."], "on_the_method": {"known_error": "We have no test on bands as narrow as its electrons' and holes', whose masses depend strongly on the functional, and whose real carriers often hop as small polarons."}}, "run_times": {"this_property": ["r²SCAN+rVV10 single point with band energies, 4 runs (76 atoms, 12 k-points): from 18 s (bands at 26 k-points) to 1.7 min (bands at 320 k-points) on 16 vCPUs (AMD EPYC), summing to 3.9 min.", "BoltzTraP2, band interpolation and Boltzmann transport (76 atoms, 8 bands, 169 irreducible k-points): 3 s on 4 vCPUs (AMD EPYC).", "Together these used 63 vCPU-minutes."]}}